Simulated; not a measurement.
{"series": "Core levels of the products of the adsorption of N2O on Si₀.₅Ge₀.₅(100)", "what_changes": "how the surface is ended", "about": "These values are gathered from the members' own records, and the series may have further members that aren't given here. A pair of members is compared in the methods that have both. The methods disagree on it if two put it in opposite orders, each by more than any stated margin, and it's otherwise too close to tell if one is within that margin. Signs are counted likewise. A percentage is null where the mean size is within the margin. Agreement between methods doesn't show that they're right.", "quantities": [{"quantity": "O 1s binding energy from the clean face's vacuum level, in eV", "methods_and_checks": ["Plane-wave PAW DFT in VASP 6.6.1, as the difference of total energies with and without a core hole, corrected on a surface for the hole's periodic images. Each functional takes the same structure, which r²SCAN+rVV10 in our DFT code relaxed, mostly from a learned potential's proposal. Each element's binding energies are tied to one measured line, so the functionals' agreement on their size shows little, and it's their changes between members that test them. The runs have a frozen core, and on our test molecules r²SCAN's 2p shifts of Al, Si, P and S were on average 6 to 7% larger than all-electron PySCF's, by up to 0.6 eV, and some metals' were off by as large a share or more. A small shift whose initial- and final-state parts nearly cancel can be off by a larger one. A member with unlike atoms of an element gives the sort that its note names. Unless the quantity names an element, that atom can be of another element from one member to the next, as the one that binds comes first. Outside metals each face has its own zero, its vacuum level, so a change of binding energy between faces includes that of their potentials, and spectra wouldn't show it as it stands. Members can differ in their site and coverage, and their own records have the known errors."], "members": [{"member": "bare Si₀.₅Ge₀.₅(100), with buckled dimers (p(2×2))", "note": "1s of O, bonded to 2 Si of the surface", "r²SCAN": 536.13, "HSE06": 536.01, "PBEsol": 536.1}, {"member": "Si₀.₅Ge₀.₅(100)-(2×1), with one Cl on each dimer atom", "note": "1s of O, bonded to 2 Si of the surface", "r²SCAN": 537.17, "HSE06": 537.12, "PBEsol": 537.12}, {"member": "Si₀.₅Ge₀.₅(100)-(2×1), with one H on each dimer atom", "note": "1s of O, bonded to 2 Si of the surface", "r²SCAN": 535.86, "HSE06": 535.75, "PBEsol": 535.88}, {"member": "Si₀.₅Ge₀.₅(100), with OH on each dimer's Si and H on its Ge, on alternate sides of the row", "note": "1s of O, bonded to 2 Si of the surface", "r²SCAN": 535.65, "HSE06": 535.57, "PBEsol": 535.67}], "agreement": {"margin": 0.1, "all methods": {"on_each_member's_sign": {"agree": 4, "disagree": 0}, "on_each_pair's_order": {"agree": 6, "disagree": 0}}, "HSE06 against r²SCAN": {"on_each_member's_sign": {"agree": 4, "disagree": 0}, "on_each_pair's_order": {"agree": 6, "disagree": 0}, "mean_difference": -0.09, "mean_absolute_difference_as_percent_of_the_mean_size": 0.0, "mean_absolute_difference_in_changes_between_members_as_percent_of_their_mean_size": 5.0}, "PBEsol against r²SCAN": {"on_each_member's_sign": {"agree": 4, "disagree": 0}, "on_each_pair's_order": {"agree": 6, "disagree": 0}, "mean_difference": -0.01, "mean_absolute_difference_as_percent_of_the_mean_size": 0.0, "mean_absolute_difference_in_changes_between_members_as_percent_of_their_mean_size": 5.4}}}, {"quantity": "shift from free N2O's O bonded to N, in eV", "methods_and_checks": ["Plane-wave PAW DFT in VASP 6.6.1, as the difference of total energies with and without a core hole, corrected on a surface for the hole's periodic images. Each functional takes the same structure, which r²SCAN+rVV10 in our DFT code relaxed, mostly from a learned potential's proposal. Each element's binding energies are tied to one measured line, so the functionals' agreement on their size shows little, and it's their changes between members that test them. The runs have a frozen core, and on our test molecules r²SCAN's 2p shifts of Al, Si, P and S were on average 6 to 7% larger than all-electron PySCF's, by up to 0.6 eV, and some metals' were off by as large a share or more. A small shift whose initial- and final-state parts nearly cancel can be off by a larger one. A member with unlike atoms of an element gives the sort that its note names. Unless the quantity names an element, that atom can be of another element from one member to the next, as the one that binds comes first. Outside metals each face has its own zero, its vacuum level, so a change of binding energy between faces includes that of their potentials, and spectra wouldn't show it as it stands. Members can differ in their site and coverage, and their own records have the known errors."], "members": [{"member": "bare Si₀.₅Ge₀.₅(100), with buckled dimers (p(2×2))", "note": "1s of O, bonded to 2 Si of the surface; counted from free N2O's O bonded to N", "r²SCAN": -5.67, "HSE06": -5.68, "PBEsol": -5.72}, {"member": "Si₀.₅Ge₀.₅(100)-(2×1), with one Cl on each dimer atom", "note": "1s of O, bonded to 2 Si of the surface; counted from free N2O's O bonded to N", "r²SCAN": -4.64, "HSE06": -4.56, "PBEsol": -4.7}, {"member": "Si₀.₅Ge₀.₅(100)-(2×1), with one H on each dimer atom", "note": "1s of O, bonded to 2 Si of the surface; counted from free N2O's O bonded to N", "r²SCAN": -5.95, "HSE06": -5.94, "PBEsol": -5.94}, {"member": "Si₀.₅Ge₀.₅(100), with OH on each dimer's Si and H on its Ge, on alternate sides of the row", "note": "1s of O, bonded to 2 Si of the surface; counted from free N2O's O bonded to N", "r²SCAN": -6.16, "HSE06": -6.11, "PBEsol": -6.15}], "agreement": {"margin": 0.1, "all methods": {"on_each_member's_sign": {"agree": 4, "disagree": 0}, "on_each_pair's_order": {"agree": 6, "disagree": 0}}, "HSE06 against r²SCAN": {"on_each_member's_sign": {"agree": 4, "disagree": 0}, "on_each_pair's_order": {"agree": 6, "disagree": 0}, "mean_difference": 0.0325, "mean_absolute_difference_as_percent_of_the_mean_size": 0.7, "mean_absolute_difference_in_changes_between_members_as_percent_of_their_mean_size": 6.4}, "PBEsol against r²SCAN": {"on_each_member's_sign": {"agree": 4, "disagree": 0}, "on_each_pair's_order": {"agree": 6, "disagree": 0}, "mean_difference": -0.0225, "mean_absolute_difference_as_percent_of_the_mean_size": 0.6, "mean_absolute_difference_in_changes_between_members_as_percent_of_their_mean_size": 5.6}}}, {"quantity": "N 1s binding energy from the clean face's vacuum level, in eV", "methods_and_checks": ["Plane-wave PAW DFT in VASP 6.6.1, as the difference of total energies with and without a core hole, corrected on a surface for the hole's periodic images. Each functional takes the same structure, which r²SCAN+rVV10 in our DFT code relaxed, mostly from a learned potential's proposal. Each element's binding energies are tied to one measured line, so the functionals' agreement on their size shows little, and it's their changes between members that test them. The runs have a frozen core, and on our test molecules r²SCAN's 2p shifts of Al, Si, P and S were on average 6 to 7% larger than all-electron PySCF's, by up to 0.6 eV, and some metals' were off by as large a share or more. A small shift whose initial- and final-state parts nearly cancel can be off by a larger one. A member with unlike atoms of an element gives the sort that its note names. Unless the quantity names an element, that atom can be of another element from one member to the next, as the one that binds comes first. Outside metals each face has its own zero, its vacuum level, so a change of binding energy between faces includes that of their potentials, and spectra wouldn't show it as it stands. Members can differ in their site and coverage, and their own records have the known errors."], "members": [{"member": "bare Si₀.₅Ge₀.₅(100), with buckled dimers (p(2×2))", "note": "1s of N in N2 (which has no bond to the surface), bonded to N; its own record has a doubt. Its energy was slow to settle, probably as electrons drifted into a level that the hole pulls down, so every functional's value may include some or all of that transfer.", "r²SCAN": 405.92, "HSE06": 406.4, "PBEsol": 405.72}, {"member": "Si₀.₅Ge₀.₅(100)-(2×1), with one Cl on each dimer atom", "note": "1s of N in N2 (which has no bond to the surface), bonded to N; its own record has a doubt. Its energy was slow to settle, probably as electrons drifted into a level that the hole pulls down, so every functional's value may include some or all of that transfer.", "r²SCAN": 406.82, "HSE06": 407.27, "PBEsol": 406.8}, {"member": "Si₀.₅Ge₀.₅(100)-(2×1), with one H on each dimer atom", "note": "1s of N in N2 (which has no bond to the surface), bonded to N; its own record has a doubt. Its energy was slow to settle, probably as electrons drifted into a level that the hole pulls down, so every functional's value may include some or all of that transfer.", "r²SCAN": 405.79, "HSE06": 406.28, "PBEsol": 405.71}, {"member": "Si₀.₅Ge₀.₅(100), with OH on each dimer's Si and H on its Ge, on alternate sides of the row", "note": "1s of N in N2 (which has no bond to the surface), bonded to N; its own record has a doubt. Its energy was slow to settle, probably as electrons drifted into a level that the hole pulls down, so every functional's value may include some or all of that transfer.", "r²SCAN": 405.68, "HSE06": 406.14, "PBEsol": 405.67}], "agreement": {"margin": 0.1, "all methods": {"on_each_member's_sign": {"agree": 4, "disagree": 0}, "on_each_pair's_order": {"agree": 3, "disagree": 0, "too_close_to_tell": 3}}, "HSE06 against r²SCAN": {"on_each_member's_sign": {"agree": 4, "disagree": 0}, "on_each_pair's_order": {"agree": 6, "disagree": 0}, "mean_difference": 0.47, "mean_absolute_difference_as_percent_of_the_mean_size": 0.1, "mean_absolute_difference_in_changes_between_members_as_percent_of_their_mean_size": 3.9}, "PBEsol against r²SCAN": {"on_each_member's_sign": {"agree": 4, "disagree": 0}, "on_each_pair's_order": {"agree": 3, "disagree": 0, "too_close_to_tell": 3}, "mean_difference": -0.0775, "mean_absolute_difference_as_percent_of_the_mean_size": 0.0, "mean_absolute_difference_in_changes_between_members_as_percent_of_their_mean_size": 17.7}}}, {"quantity": "shift from free N2O's N bonded to N, in eV", "methods_and_checks": ["Plane-wave PAW DFT in VASP 6.6.1, as the difference of total energies with and without a core hole, corrected on a surface for the hole's periodic images. Each functional takes the same structure, which r²SCAN+rVV10 in our DFT code relaxed, mostly from a learned potential's proposal. Each element's binding energies are tied to one measured line, so the functionals' agreement on their size shows little, and it's their changes between members that test them. The runs have a frozen core, and on our test molecules r²SCAN's 2p shifts of Al, Si, P and S were on average 6 to 7% larger than all-electron PySCF's, by up to 0.6 eV, and some metals' were off by as large a share or more. A small shift whose initial- and final-state parts nearly cancel can be off by a larger one. A member with unlike atoms of an element gives the sort that its note names. Unless the quantity names an element, that atom can be of another element from one member to the next, as the one that binds comes first. Outside metals each face has its own zero, its vacuum level, so a change of binding energy between faces includes that of their potentials, and spectra wouldn't show it as it stands. Members can differ in their site and coverage, and their own records have the known errors."], "members": [{"member": "bare Si₀.₅Ge₀.₅(100), with buckled dimers (p(2×2))", "note": "1s of N in N2 (which has no bond to the surface), bonded to N; counted from free N2O's N bonded to N; its own record has a doubt. Its energy was slow to settle, probably as electrons drifted into a level that the hole pulls down, so every functional's value may include some or all of that transfer.", "r²SCAN": -2.6, "HSE06": -2.33, "PBEsol": -2.75}, {"member": "Si₀.₅Ge₀.₅(100)-(2×1), with one Cl on each dimer atom", "note": "1s of N in N2 (which has no bond to the surface), bonded to N; counted from free N2O's N bonded to N; its own record has a doubt. Its energy was slow to settle, probably as electrons drifted into a level that the hole pulls down, so every functional's value may include some or all of that transfer.", "r²SCAN": -1.7, "HSE06": -1.45, "PBEsol": -1.67}, {"member": "Si₀.₅Ge₀.₅(100)-(2×1), with one H on each dimer atom", "note": "1s of N in N2 (which has no bond to the surface), bonded to N; counted from free N2O's N bonded to N; its own record has a doubt. Its energy was slow to settle, probably as electrons drifted into a level that the hole pulls down, so every functional's value may include some or all of that transfer.", "r²SCAN": -2.73, "HSE06": -2.45, "PBEsol": -2.76}, {"member": "Si₀.₅Ge₀.₅(100), with OH on each dimer's Si and H on its Ge, on alternate sides of the row", "note": "1s of N in N2 (which has no bond to the surface), bonded to N; counted from free N2O's N bonded to N; its own record has a doubt. Its energy was slow to settle, probably as electrons drifted into a level that the hole pulls down, so every functional's value may include some or all of that transfer.", "r²SCAN": -2.84, "HSE06": -2.59, "PBEsol": -2.8}], "agreement": {"margin": 0.1, "all methods": {"on_each_member's_sign": {"agree": 4, "disagree": 0}, "on_each_pair's_order": {"agree": 3, "disagree": 0, "too_close_to_tell": 3}}, "HSE06 against r²SCAN": {"on_each_member's_sign": {"agree": 4, "disagree": 0}, "on_each_pair's_order": {"agree": 6, "disagree": 0}, "mean_difference": 0.262, "mean_absolute_difference_as_percent_of_the_mean_size": 10.6, "mean_absolute_difference_in_changes_between_members_as_percent_of_their_mean_size": 3.1}, "PBEsol against r²SCAN": {"on_each_member's_sign": {"agree": 4, "disagree": 0}, "on_each_pair's_order": {"agree": 3, "disagree": 0, "too_close_to_tell": 3}, "mean_difference": -0.0275, "mean_absolute_difference_as_percent_of_the_mean_size": 2.5, "mean_absolute_difference_in_changes_between_members_as_percent_of_their_mean_size": 17.7}}}, {"quantity": "shift from the substrate's own line, of a surface atom that the species has changed, in eV", "methods_and_checks": ["Plane-wave PAW DFT in VASP 6.6.1, as the difference of total energies with and without a core hole, corrected on a surface for the hole's periodic images. Each functional takes the same structure, which r²SCAN+rVV10 in our DFT code relaxed, mostly from a learned potential's proposal. Each element's binding energies are tied to one measured line, so the functionals' agreement on their size shows little, and it's their changes between members that test them. The runs have a frozen core, and on our test molecules r²SCAN's 2p shifts of Al, Si, P and S were on average 6 to 7% larger than all-electron PySCF's, by up to 0.6 eV, and some metals' were off by as large a share or more. A small shift whose initial- and final-state parts nearly cancel can be off by a larger one. A member with unlike atoms of an element gives the sort that its note names. Unless the quantity names an element, that atom can be of another element from one member to the next, as the one that binds comes first. Outside metals each face has its own zero, its vacuum level, so a change of binding energy between faces includes that of their potentials, and spectra wouldn't show it as it stands. Members can differ in their site and coverage, and their own records have the known errors."], "members": [{"member": "bare Si₀.₅Ge₀.₅(100), with buckled dimers (p(2×2))", "note": "2p3/2 of surface Si bonded to Si and Ge, and to O of the species; its own record has a doubt. Its energy was slow to settle, probably as electrons drifted into a level that the hole pulls down, so every functional's value may include some or all of that transfer.", "HSE06": 1.24, "PBEsol": 0.98}, {"member": "Si₀.₅Ge₀.₅(100)-(2×1), with one Cl on each dimer atom", "note": "2p3/2 of surface Si bonded to Cl and 2 Ge, and to O of the species", "r²SCAN": 1.58, "HSE06": 1.55, "PBEsol": 1.41}, {"member": "Si₀.₅Ge₀.₅(100)-(2×1), with one H on each dimer atom", "note": "2p3/2 of surface Si bonded to H and 2 Ge, and to O of the species", "r²SCAN": 1.09, "HSE06": 1.06, "PBEsol": 0.95}, {"member": "Si₀.₅Ge₀.₅(100), with OH on each dimer's Si and H on its Ge, on alternate sides of the row", "note": "2p3/2 of surface Si bonded to O, Si and Ge, and to O of the species", "r²SCAN": 1.64, "HSE06": 1.6, "PBEsol": 1.46}]}]}